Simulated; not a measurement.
{"formula": "AgF", "space_group": "Pmmn", "property": "orbital make-up of the electronic states", "method": {"name": "r²SCAN, with Löwdin's projections of the states", "program": "our DFT code", "known_error": "In our tests on 61 crystals, our DFT code and VASP agreed within 0.05 eV on a centre and 1 point on a share nine times in ten, but another choice of orbitals often changes a share by 10 to 60% of itself, and typically moves a centre by 0.1 eV, or by 0.3 for an early metal's d and 0.7 for a metal's p."}, "notes": ["Our DFT code projects the states on free atoms' orbitals, made orthogonal by Löwdin's method, and our own script averages over energy, so counts and shares are approximate.", "A shell's centre is the mean energy of the middle 80% of its filled states, over all its element's atoms, and its marks are the means around their 10% and 90% points. Its count includes its share of the bonds, so a formally empty shell has one too.", "What a shell has below the lowest energy that is counted, as in the 2s bands of N, O and F, is left out, so its count can be short.", "Energies are from the Fermi level, and states are counted down to −12 eV. A shell may have gaps between its marks, so its centre is a mean and needn't be a level. Weight in a distant band can pull a mark far out, and the centre too.", "Densities of states are of both spins, and are converged to about 5%, except beside narrow peaks and in dips. Those at the Fermi level are averaged over about 0.1 eV, so beside a steep edge they take in its tail.", "The rest of the states lies in shells that aren't named, such as most elements' outer s, or in no orbital, as between the atoms. Most metals' empty p shells aren't projected on, so their neighbours' counts and shares take in part of that weight.", "The remaining notes are on the crystal's structure and ground state.", "r²SCAN puts Cu's and Ag's filled d levels too high, so such a compound's gap is typically 1 to 2 eV too narrow, and can close."], "structure": {"origin_choice": 2, "cell": {"a": 3.189, "b": 14.576, "c": 3.692}, "sites": [["Ag", "2a", 0.25, 0.25, 0.0314], ["Ag", "4e", 0.25, 0.589, 0.2608], ["F", "2b", 0.25, 0.75, 0.4839], ["F", "4e", 0.25, 0.0799, 0.2394]], "relaxed_in": "r²SCAN", "starting_structure": "a calculated one from the Alexandria database"}, "values": {"filled_shells": {"Ag 4d": {"electrons_per_atom": 9.9, "centre_eV": -1.72, "lower_mark_eV": -3.7, "upper_mark_eV": -0.7}, "F 2p": {"electrons_per_atom": 5.7, "centre_eV": -4.13, "lower_mark_eV": -5.2, "upper_mark_eV": -1.1}}, "states_at_the_fermi_level_per_eV_per_atom": 0.067, "mean_states_per_eV_per_atom_in_ranges_from_the_fermi_level": {"−1.5 to 0 eV": 1.79, "−0.3 to 0 eV": 0.26, "0 to 0.3 eV": 0.022, "0 to 1.5 eV": 0.038}, "shares_at_the_fermi_level_percent": {"Ag 4d": 60, "F 2p": 30, "the rest": 10}, "states_at_the_fermi_level_per_eV_per_atom_of_its_element": {"Ag 4d": 0.081, "F 2p": 0.04}}, "ground_state": {"method": "r²SCAN", "program": "our DFT code", "energy_above_hull_meV_per_atom": 14, "magnetic_order": "none"}, "notes_on_the_results": {"notes": ["Within 1.5 eV of the Fermi level the density of states, per eV and atom and averaged over about 0.1 eV, is highest (3.81) at −1.35 eV. It stays above half of that from −1.88 to −1.02 eV, which reaches beyond those 1.5 eV. Within 1.5 eV of the Fermi level it is lowest (0.019) at +0.20 eV.", "The remaining notes are on the crystal's structure and ground state.", "The crystal lies 14 meV per atom above another structure of this formula, one from our own calculations in space group P6_3/mmc."]}, "run_times": {"this_property": ["Our DFT code, r²SCAN single point with density of states (12 atoms, 330 k-points, 1,890-point k-mesh for the density of states): 42 s on 16 vCPUs (Intel Xeon)."]}}